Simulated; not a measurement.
{"step": "the O vacancy + H₂ → 2 H on its cations", "site": "a vacancy of O", "place": "4.7 Å into the bixbyite In₂O₃ from interface 1, bixbyite In₂O₃(001) under amorphous Al₂O₃", "stack": "amorphous Al₂O₃ on bixbyite In₂O₃(001)", "series": ["the reactions of one O vacancy (at O83, a vacancy of O) in a stack of amorphous Al₂O₃ on bixbyite In₂O₃(001), by the reagent", "the step the O vacancy + H₂ → 2 H on its cations, at the O vacancy of bixbyite In₂O₃ in a stack of amorphous Al₂O₃ on bixbyite In₂O₃(001), by its depth at interface 1, bixbyite In₂O₃(001) under amorphous Al₂O₃"], "model": "The clean cell has 230 atoms and is 10.2 × 10.2 Å in the plane. It repeats 15 Å of bixbyite In₂O₃ and 12 Å of amorphous Al₂O₃, with no vacuum. The periodic stack has 15 Å of bixbyite In₂O₃(001), at its own lattice, and 12 Å of amorphous Al₂O₃, with two abrupt interfaces and no hydrogen. The glass was melted and quenched between the crystal's faces, with springs to keep the crystal whole, on the learned potential NEP89, and then annealed on the learned potential PET-MAD, while a restraint kept the layers from polarising along the normal. This one was chosen from 8 that r²SCAN relaxed, by their energies, gaps, built-in fields and odd coordinations. r²SCAN aged it by keeping whichever of 140 local disturbances lowered it, and relaxed its atoms and its period. It is one model of many possible local structures. The disorder of so small a cell leaves a built-in field of about 0.5 V/nm in the film, in HSE06, which shifts its levels with depth.", "method": "Plane-wave PAW DFT in our DFT code, with waves that fade out about a cutoff of 510 eV and end at 561, the one k-point (¼, ¼, ¼) and 0.01 eV of Gaussian smearing. A model of springs sketched routes for this step, with its possible partners and the sides from which they meet. PET-MAD and another learned potential followed those, and proposed 5 routes. The meta-GGA r²SCAN took a single point at each one's top, and relaxed the ends of the lowest 4, with all atoms free in a fixed lattice. It ran a climbing-image nudged elastic band of five inner images on 3 of them, and the one with about the lowest top is given, with a preference for the named bonds and for low ends. The screened hybrid HSE06 then relaxed that route's ends and band again. The values in the double range-separated hybrid HISS are single points on HSE06's structures. The values in r²SCAN+rVV10 and the GGA RPBE are single points on r²SCAN's structures. The periodic images of each stage's fitted dipole are removed by this study's own model of layered dielectrics. Every functional's start, top and end were solved with a search for lower electronic states. This is one step at one site of one model, and another mechanism can be lower. The energies have no vibrations, tunnelling or temperature.", "known_errors": "Against 10 measured activation energies of H₂'s reaction with dangling bonds and of the H's loss, with zero-point terms, HSE06 was 0.35 eV off on average (16% of their size). That missed our marks, but beat predicting no change between like cases. The others' mean misses were: HISS 0.36 eV (17%), r²SCAN 0.39 eV (18%). At the Si and Ge of a channel, its barriers counted from H₂ in the gas were on average 0.33 eV too low (21%), and its energies to free an H atom 0.48 eV too high (18%). Some of the measured barriers count from H₂ dissolved in the oxide, which could move that first error by 0.1 eV (6%) either way. Those are all in Si, SiGe, SiC or SiO₂, and no other material's, passivant's or step's energy was checked. In 162 cases drawn at random, a wider search from another seed found a top over 0.1 eV lower in r²SCAN for 11, by up to 1.05 eV (65% of its barrier). In 124 cases, VASP's r²SCAN barrier on the same structures differed by 0.01 eV on average (0.9%). A site alone was relaxed once from the clean stack's structure, with no search for lower forms. ", "notes": ["In HSE06 and r²SCAN the program warned that an end may lie above its minimum, which would make the barrier from it too low.", "In HSE06 the path dips at least 0.13 eV under its start on that side of the top, so the barrier from that dip is higher.", "In HSE06, HISS, r²SCAN, r²SCAN+rVV10 and RPBE the start has two electrons in the stack's own bands, or on atoms further from the site. Its energy then may depend on this thin cell, so no barrier or reaction energy uses it."], "conventions": "The reaction energy is the end's less the start's. Each is this route's own local minimum, with the reactants or the products side by side, and their lowest form can lie well under it. Atoms keep their numbers in the clean stack, but for added ones and the site's own H, which follow those, and z runs across the layers. Each near atom is given in one periodic image, so a bond may cross the cell's edge. An IAO charge is an atom's charge in our DFT code's intrinsic atomic orbitals.", "bonds_in_HSE06": {"broken": ["H231–H232"], "formed": ["In29–H231", "In34–H231", "In39–H232"]}, "reverse_barrier_eV": {"HSE06": 1.4, "HISS": 1.63, "r²SCAN": 1.34, "r²SCAN+rVV10": 1.32, "RPBE": 1.15}, "eV over the neutral site alone and H₂ in the gas": {"top": {"HSE06": 1.85, "HISS": 1.74, "r²SCAN": 1.76, "r²SCAN+rVV10": 1.65, "RPBE": 2.31}, "end": {"HSE06": 0.45, "HISS": 0.11, "r²SCAN": 0.42, "r²SCAN+rVV10": 0.33, "RPBE": 1.16}}, "paths": {"HSE06": {"distance_along_it_angstrom": [0.0, 1.24, 2.21, 2.96, 4.0, 4.79, 5.41], "uncorrected_energy_eV": [0.0, 0.02, -0.11, -0.13, 0.36, -0.81, -1.04], "lengths_angstrom": {"In29–H231": [2.46, 2.22, 2.26, 2.27, 1.96, 1.86, 1.86], "In32–H231": [2.7, 2.71, 3.01, 3.31, 2.99, 3.14, 3.05], "In34–H231": [2.45, 2.35, 2.39, 2.45, 2.3, 2.19, 2.02], "In39–H232": [2.64, 3.16, 3.43, 2.9, 2.19, 1.86, 1.88], "H231–H232": [0.77, 0.76, 0.75, 0.76, 1.02, 1.93, 2.24]}}, "r²SCAN": {"distance_along_it_angstrom": [0.0, 1.17, 2.22, 2.9, 3.91, 4.66, 5.27], "uncorrected_energy_eV": [0.0, 0.02, -0.05, 0.02, 0.47, -0.62, -0.87], "lengths_angstrom": {"In29–H231": [2.43, 2.22, 2.3, 2.3, 1.97, 1.88, 1.86], "In32–H231": [2.69, 2.69, 3.09, 3.25, 2.98, 3.11, 3.06], "In34–H231": [2.45, 2.36, 2.41, 2.4, 2.29, 2.14, 2.01], "In39–H232": [2.65, 3.15, 3.52, 3.05, 2.19, 1.86, 1.88], "H231–H232": [0.77, 0.76, 0.74, 0.75, 1.02, 1.89, 2.24]}}}, "hydrogen's_vibrations_in_r²SCAN": {"moving_atoms_with_all_others_held": ["H231", "H232"], "harmonic_modes_per_cm": {"start": [264, 435, 701, 755, 869, 3887], "top": ["1121i", 575, 858, 982, 1060, 1199], "end": [589, 662, 747, 899, 1413, 1597], "H₂ in the gas": [4437]}, "zero_point_energy_to_add_eV": {"barrier": {"H": -0.139, "D": -0.098}, "top_over_H₂_in_the_gas": {"H": 0.01, "D": 0.01}, "reverse_barrier": {"H": -0.077, "D": -0.054}, "reaction_energy": {"H": -0.062, "D": -0.044}}}, "rates": {"about": "Estimates as (kT/h) exp(−barrier/kT), with any zero-point term above, and with no entropy or tunnelling. They are for atoms that already lie as at that end, so the supply of a reactant isn't in them. A barrier under 0.15 eV has none, nor has a path with no top between its ends, or an end that is held or that lies over a dip. The isotope ratio is from the harmonic partition functions of the modes above. An error of 0.1 eV is a factor of 18 at 125 °C, and of 6 at 400 °C.", "reverse at 125 °C": {"log10_per_second": {"HSE06": -3.8, "HISS": -6.7, "r²SCAN": -3.1, "r²SCAN+rVV10": -2.8, "RPBE": -0.7}, "spread_in_decades": 6.0, "rate_over_that_with_D_for_every_moving_H": 2.1}, "reverse at 400 °C": {"log10_per_second": {"HSE06": 3.2, "HISS": 1.5, "r²SCAN": 3.7, "r²SCAN+rVV10": 3.8, "RPBE": 5.1}, "spread_in_decades": 3.6, "rate_over_that_with_D_for_every_moving_H": 1.7}}, "electrons_in_HSE06": {"gap of bixbyite In₂O₃, eV": 2.6, "start": {"iao_charges": {"H231": -0.05, "H232": 0.12, "In34": 1.19, "In39": 1.17, "In32": 1.16, "In29": 1.18}}, "top": {"iao_charges": {"H231": -0.16, "H232": 0.0, "In34": 1.15, "In39": 0.89, "In32": 1.12, "In29": 1.14}, "localised orbitals over the valence edge of bixbyite In₂O₃": [{"eV": 2.55, "spin": "both", "filling": 1.0, "largest_shares": {"H231": 0.18, "H232": 0.18, "In39": 0.13, "O66": 0.07}}]}, "end": {"iao_charges": {"H231": -0.25, "H232": -0.23, "In34": 1.12, "In39": 1.13, "In32": 1.19, "In29": 1.11}, "localised orbitals over the valence edge of bixbyite In₂O₃": [{"eV": 0.81, "spin": "both", "filling": 1.0, "largest_shares": {"H231": 0.31, "H232": 0.14, "O55": 0.05, "O71": 0.05}}]}}, "ends_in_HSE06": {"start": [{"atom": "H231", "bonds_angstrom": {"H232": 0.767}}, {"atom": "H232", "bonds_angstrom": {"H231": 0.767}}, {"atom": "In34", "bonds_angstrom": {"O88": 2.082, "O104": 2.094, "O68": 2.097, "O71": 2.189, "O97": 2.245}}, {"atom": "In39", "bonds_angstrom": {"O66": 2.108, "O87": 2.129, "O102": 2.14, "O70": 2.163, "O100": 2.177}}, {"atom": "In32", "bonds_angstrom": {"O52": 2.049, "O49": 2.117, "O66": 2.153, "O68": 2.165, "O81": 2.223}}, {"atom": "In29", "bonds_angstrom": {"O60": 2.087, "O55": 2.094, "O65": 2.094, "O49": 2.164, "O70": 2.212}}], "end": [{"atom": "H231", "bonds_angstrom": {"In29": 1.862, "In34": 2.021}, "bond_angles_degrees": [157.3]}, {"atom": "H232", "bonds_angstrom": {"In39": 1.88, "In34": 2.107}, "bond_angles_degrees": [147.3]}, {"atom": "In34", "bonds_angstrom": {"H231": 2.021, "O88": 2.079, "H232": 2.107, "O68": 2.148, "O104": 2.201, "O71": 2.264, "O97": 2.48}}, {"atom": "In39", "bonds_angstrom": {"H232": 1.88, "O102": 2.149, "O70": 2.183, "O100": 2.187, "O66": 2.194, "O87": 2.219}}, {"atom": "In32", "bonds_angstrom": {"O52": 2.097, "O49": 2.126, "O66": 2.168, "O68": 2.179, "O81": 2.223}}, {"atom": "In29", "bonds_angstrom": {"H231": 1.862, "O65": 2.122, "O55": 2.135, "O60": 2.192, "O49": 2.223, "O70": 2.223}}]}, "near_atoms_in_HSE06_angstrom": {"start": {"H232": [0.49, -0.36, 0.68], "H231": [-0.05, -0.17, 0.17], "In39": [-1.89, -1.45, 1.03], "In34": [0.94, 1.84, 1.15], "In29": [0.61, -1.51, -1.78], "In32": [-1.8, 1.27, -1.3], "O88": [1.85, 0.11, 1.86], "O68": [-0.35, 2.56, -0.33], "O70": [-0.72, -2.6, -0.38], "O49": [-0.66, 0.05, -2.6], "O66": [-2.94, -0.31, -0.4], "O65": [2.05, -2.26, -0.46], "O102": [-0.39, -2.21, 2.36], "O71": [2.45, 2.39, -0.33], "O55": [2.08, -0.35, -2.71], "O97": [-0.72, 2.38, 2.57], "In36": [3.38, -1.29, 0.97], "O100": [-2.69, 0.08, 2.35], "In35": [0.87, -3.49, 0.98], "O81": [-3.14, 2.46, 0.02], "In25": [3.41, 1.24, -1.89], "In44": [1.1, -1.36, 3.65], "O60": [-0.31, -2.73, -3.2], "In24": [0.88, 0.88, -4.1], "O104": [2.13, 2.98, 2.44], "O72": [4.4, 0.13, -0.36], "O52": [-2.69, 2.36, -2.79], "O87": [-3.21, -2.7, 2.14], "In41": [3.33, 1.2, 3.15], "In42": [-1.66, -3.85, 3.12], "In33": [3.46, 3.82, 0.98], "In45": [0.55, 3.83, 3.64], "In30": [-3.89, 3.8, -1.58]}, "top, those over 0.1 Å from the start": {"H232": [0.0, 0.0, 0.0], "H231": [0.91, 0.05, -0.48], "In39": [-1.61, -1.07, 1.04], "In34": [0.84, 1.7, 1.13], "In32": [-1.77, 1.2, -1.17], "O68": [-0.35, 2.67, -0.34], "O66": [-3.13, -0.3, -0.43], "O100": [-2.8, 0.18, 2.41], "O104": [2.06, 2.93, 2.38], "O72": [4.3, 0.12, -0.37], "O87": [-3.11, -2.59, 2.03]}, "end, those over 0.1 Å from the start": {"H232": [-0.84, 0.35, 0.65], "H231": [1.04, 0.21, -0.57], "In39": [-1.75, -1.24, 1.07], "In34": [0.87, 1.55, 0.94], "In29": [0.62, -1.28, -1.59], "In32": [-1.77, 1.25, -1.19], "O88": [1.86, 0.02, 1.95], "O68": [-0.36, 2.7, -0.38], "O49": [-0.73, 0.12, -2.67], "O66": [-3.06, -0.31, -0.42], "O55": [2.1, -0.36, -2.82], "O100": [-2.81, 0.13, 2.41], "O60": [-0.24, -2.63, -3.09], "O104": [2.01, 2.85, 2.3], "O87": [-3.16, -2.64, 2.07], "In45": [0.52, 3.78, 3.55]}}, "other_routes_in_r²SCAN": ["It came to the given one's energies again.", "It came to the given one's energies again."], "run_times": ["r²SCAN relaxation in our DFT code (230 atoms): 73 s on 16 vCPUs (AMD EPYC).", "r²SCAN single point with a search for lower states in our DFT code, 5 runs (229 to 231 atoms): 99 to 214 s each on 16 vCPUs (AMD EPYC, Intel Xeon).", "sketches of the reaction's routes from a model of springs: 4 s on 2 vCPUs (AMD EPYC).", "searches for saddles and their ends with a learned potential, and not DFT (231 atoms): 43 s on one shared H100.", "r²SCAN single point in our DFT code, 5 runs (231 atoms): 33 to 89 s each on 16 vCPUs (AMD EPYC, Intel Xeon).", "r²SCAN relaxation of a reaction's end in our DFT code, 11 runs (229 to 231 atoms): 49 to 131 s each on 16 vCPUs (AMD EPYC, Intel Xeon).", "search of the reaction's routes with the learned potential PET-MAD (231 atoms): 977 s on 16 vCPUs (Intel Xeon).", "r²SCAN elastic band in our DFT code, 3 runs (231 atoms): 688 to 1,925 s each on 16 vCPUs (AMD EPYC, Intel Xeon).", "HSE06 relaxation in our DFT code (230 atoms): 186 s on 16 vCPUs (AMD EPYC).", "HSE06 single point with a search for lower states in our DFT code (230 atoms): 371 s on 32 vCPUs (AMD EPYC).", "HSE06 relaxation of a reaction's end in our DFT code, 3 runs (229 to 231 atoms): 11 to 15 s each on one H200.", "HSE06 elastic band in our DFT code (231 atoms): 91 s on one H200.", "HSE06 single point with a search for lower states in our DFT code, 4 runs (229 to 231 atoms): 25 to 39 s each on one H200.", "HISS single point with a search for lower states in our DFT code, 4 runs (229 to 231 atoms): 42 to 45 s each on one H200.", "HISS single point with a search for lower states in our DFT code (230 atoms): 462 s on 32 vCPUs (AMD EPYC).", "RPBE single point with a search for lower states in our DFT code, 5 runs (229 to 231 atoms): 62 to 107 s each on 16 vCPUs (AMD EPYC).", "r²SCAN+rVV10 single point with a search for lower states in our DFT code, 5 runs (229 to 231 atoms): 83 to 144 s each on 16 vCPUs (AMD EPYC).", "r²SCAN displacements of hydrogen in our DFT code, 3 runs (231 atoms): 218 to 293 s each on 16 vCPUs (AMD EPYC, Intel Xeon)."]}